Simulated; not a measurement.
{"formula": "Zr3Ni8Zn", "space_group": "R3m", "property": "plasma frequency and Fermi velocity", "method": {"name": "r²SCAN", "program": "The DFT code and BoltzTraP2 26.3.1", "known_error": "In our tests on 28 metals, its plasma frequencies missed the measured ones by 13% in the median and were mostly too high, most of all in the magnets Fe and FeSn, at 1.7 and 2.6 times the measured."}, "notes": ["BoltzTraP2 interpolated the bands from 1030 irreducible k-points. The sums over the Fermi surface are at 300 K, without spin–orbit coupling. The plasma frequency is Drude's, unscreened. All electrons are taken to have one mean free path λ, which isn't calculated. Correlations that make electrons heavier are left out."], "structure": {"cell": {"a": 4.814, "c": 23.705}, "sites": [["Zr", "3a", 0, 0, 0], ["Zr", "3a", 0, 0, 0.1278], ["Zr", "3a", 0, 0, 0.5166], ["Ni", "3a", 0, 0, 0.3184], ["Ni", "3a", 0, 0, 0.8187], ["Ni", "9b", 0.166, 0.834, 0.4026], ["Ni", "9b", 0.1685, 0.8315, 0.9023], ["Zn", "3a", 0, 0, 0.6385]], "relaxed_in": "r²SCAN", "starting_structure": "a calculated one from the Alexandria database"}, "values": {"plasma_frequency_eV": 1.96, "rms_fermi_velocity_1e5_m_per_s": 1.77, "resistivity_times_mean_free_path_1e-16_ohm_m2": 26.0, "lowest_plasma_frequency_eV": 1.71, "highest_plasma_frequency_eV": 2.08, "resistivity_times_mean_free_path_along_best_axis_1e-16_ohm_m2": 24.1, "resistivity_times_mean_free_path_along_worst_axis_1e-16_ohm_m2": 31.1}, "ground_state": {"method": "r²SCAN", "program": "dft", "energy_above_hull_meV_per_atom": 24, "magnetic_order": "none"}, "notes_on_the_results": {"notes": ["The plasma frequency is 2.08 eV in the ab plane and 1.71 along c, with a root mean square of 1.96. On their own k-mesh, these sums have 0.62 states per eV and atom at the Fermi level.", "The resistivity times λ is 24.1 × 10⁻¹⁶ Ω m² in the ab plane and 31.1 along c, with a harmonic mean of 26.0."]}, "run_times": {"this_property": ["r²SCAN single point with band energies (12 atoms, 256 k-points, bands at 58 k-points): 29 s on 4 vCPUs (Intel Xeon).", "r²SCAN single point with band energies, 7 runs (12 atoms, 256 k-points): from 16 s (bands at 144 k-points) to 38 s (bands at 515 k-points) on 16 vCPUs (AMD EPYC), summing to 3.3 min.", "BoltzTraP2, band interpolation and Boltzmann transport, 4 runs (12 atoms, 10 bands): from 4 s (58 irreducible k-points) to 11 s (1,030 irreducible k-points) on 4 vCPUs (AMD EPYC), summing to 26 s.", "Together these used 56 vCPU-minutes."]}}